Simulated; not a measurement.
{"formula": "Ba7Ca2Mn5O20", "space_group": "R-3m", "property": "orbital make-up of the electronic states", "method": {"name": "r²SCAN+U (U = 1.7 eV on Mn), with Löwdin's projections of the states", "program": "our DFT code", "known_error": "In our tests on eleven compounds of Cr to Ni, VASP's U, which acts on other orbitals than our DFT code's, gave the d states 1 to 9 points more of the valence edge, in one made the lowest empty state another band's, and moved the d states' centre up by up to 0.4 eV and the anion's p down by up to 0.6 in the five where those were compared, while another choice of orbitals often changes a share by 10 to 60% of itself."}, "notes": ["Our DFT code projects the states on free atoms' orbitals, made orthogonal by Löwdin's method, and our own script averages over energy, so counts and shares are approximate.", "A shell's centre is the mean energy of the middle 80% of its filled states, over all its element's atoms, and its marks are the means around their 10% and 90% points. Its count includes its share of the bonds, so a formally empty shell has one too.", "What a shell has below the lowest energy that is counted, as in the 2s bands of N, O and F, is left out, so its count can be short.", "Energies are from the valence-band top, and states are counted down to −12 eV, or −17 for Ba 5p. A shell may have gaps between its marks, so its centre is a mean and needn't be a level. Weight in a distant band can pull a mark far out, and the centre too.", "The U lowers the filled states of the shell that it acts on and raises the empty ones, so these figures depend on its size.", "The shares of the highest filled and the lowest empty state are means over any states that are degenerate with them. Those within 0.3 eV can differ, since a flatter band nearby can outweigh that state.", "The rest of the states lies in shells that aren't named, such as most elements' outer s, or in no orbital, as between the atoms. Most metals' empty p shells aren't projected on, so their neighbours' counts and shares take in part of that weight.", "The empty d shells of Ba and Ca are projected on for the shares, and not for the counts.", "The d shells of Ba and Ca are wide enough to take in part of the neighbours' states, so their weight in the filled states can be too high.", "These states are calculated without spin–orbit coupling, which would split Ba 5p.", "The remaining notes are on the crystal's structure and ground state.", "In our tests on oxides, the gap in r²SCAN with a U missed measured ones by 0.5 eV on average, and was about as often too wide as too narrow.", "r²SCAN+U can choose the wrong magnetic order, or give one to a crystal that really has none."], "caution": "The crystal's structure or ground state is in some doubt; see the notes after the results.", "structure": {"cell": {"a": 5.821, "c": 51.426}, "sites": [["Ba", "3a", 0, 0, 0], ["Ba", "6c", 0, 0, 0.1457], ["Ba", "6c", 0, 0, 0.2269], ["Ba", "6c", 0, 0, 0.3882], ["Ca", "6c", 0, 0, 0.0745], ["Mn", "3b", 0, 0, 0.5], ["Mn", "6c", 0, 0, 0.3029], ["Mn", "6c", 0, 0, 0.4509], ["O", "6c", 0, 0, 0.3351], ["O", "18h", 0.1465, 0.8535, 0.4767], ["O", "18h", 0.1528, 0.8472, 0.5691], ["O", "18h", 0.1578, 0.8422, 0.7089]], "relaxed_in": "r²SCAN+U (U = 1.7 eV on Mn)", "starting_structure": "a calculated one from the Materials Project"}, "values": {"filled_shells": {"Ba 5p": {"electrons_per_atom": 5.9, "centre_eV": -11.09, "lower_mark_eV": -12.0, "upper_mark_eV": -10.1}, "Mn 3d": {"electrons_per_atom": 4.8, "centre_eV": -4.04, "lower_mark_eV": -6.0, "upper_mark_eV": -0.9}, "O 2p": {"electrons_per_atom": 5.1, "centre_eV": -2.57, "lower_mark_eV": -4.9, "upper_mark_eV": -0.5}}, "shares_within_0.3_eV_of_the_valence_band_top_percent": {"O 2p": 83, "Mn 3d": 11, "Ba 5d": 2, "Ca 3d": 1, "the rest": 3}, "shares_within_0.3_eV_of_the_conduction_band_bottom_percent": {"Mn 3d": 50, "O 2p": 41, "Ba 5d": 2, "Ca 3d": 1, "the rest": 6}, "shares_of_the_highest_filled_state_percent": {"O 2p": 99, "the rest": 1}, "shares_of_the_lowest_empty_state_percent": {"Mn 3d": 52, "O 2p": 36, "Ba 5d": 2, "Ca 3d": 1, "the rest": 7}}, "ground_state": {"method": "r²SCAN+U", "program": "our DFT code", "energy_above_hull_meV_per_atom": 0, "magnetic_order": "antiferromagnetic"}, "notes_on_the_results": {"notes": ["The highest energy at which Ba 5p holds most of the states is −10.47 eV, and the next band begins 4.05 eV above that.", "The remaining notes are on the crystal's structure and ground state.", "The electrons with a U may settle in several states, and this is the lowest that a search found in this cell."]}, "run_times": {"this_property": ["Our DFT code, r²SCAN+U single point with density of states, 2 runs (68 atoms, 45 k-points, 240-point k-mesh for the density of states, spin-polarised): 12 to 14 min each on 16 vCPUs (AMD EPYC).", "Of these, the runs added for the analysis of the shells (methods run: r²SCAN+U) used 3.3 vCPU-hours.", "Of these, the runs added for the analysis of the band edges (methods run: r²SCAN+U) used 3.8 vCPU-hours.", "A calculation may also rest on runs that weren't added for it."]}}